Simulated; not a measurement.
{"formula": "Y2ScIn3Te6", "space_group": "C2/m", "property": "Seebeck coefficient against doping and temperature", "of": {"carriers": "electrons"}, "method": {"name": "Boltzmann equation at a constant relaxation time, on HSE06's bands with spin–orbit coupling, as our own script fitted them to its levels and r²SCAN's", "program": "The DFT code and BoltzTraP2 26.3.1", "known_error": "In our tests on five undoped semimetals at 300 K, it had the wrong sign in two, and missed the measured coefficients by 8 to 79 μV/K, while it gave another, Fe₂VAl, a false gap of about 1 eV. In later tests with the DFT code on ScAs and WSi₂, whose bands overlap by over 1 eV, it had the right signs, and missed their small coefficients by up to 7 μV/K. Our only test on a doped crystal whose bands overlap by over 0.1 eV in r²SCAN was Cu₃SbSe₄, which is really a semiconductor, and there it missed measured coefficients by up to 370 μV/K."}, "notes": ["BoltzTraP2 interpolated the bands from 474 k-points that symmetry leaves distinct, and misses further points near the edges by about 5 meV.", "Each mass is that of one parabolic band with as many electrons and the same conductivity or Seebeck coefficient. Those are of the electrons alone, and count the undoped crystal's own among them.", "The values without an axis are for grains of all orientations side by side. In so low a symmetry the axes are the conductivity's principal ones, which are found anew at each doping and temperature.", "While one sign of carrier conducts, the coefficient depends on how the relaxation time changes with energy, and not on its length. The second set of values has scattering in proportion to the density of states, which in doped crystals missed measurements by more, nearly always falling short, and sometimes had the wrong sign. Among undoped semimetals it had the measured sign in CoSi, NbP, NbAs, TaAs and ScAs, but on r²SCAN's bands not in Fe₂VAl.", "The highest power factor is sought among the dopings of 10¹⁷ to 10²¹ per cm³ that give the coefficient the carriers' own sign, and leave the Fermi level within 0.5 eV of the overlap.", "Doping only moves the Fermi level in the static crystal's bands, which is crude at 10²¹ per cm³. Phonon drag and polarons are left out, and whether the crystal can be so doped or so heated isn't calculated."], "caution": "Some of these results are doubtful; see the notes after them.", "structure": {"cell": {"a": 7.487, "b": 12.955, "c": 8.353, "beta": 107.35}, "sites": [["Y", "4g", 0, 0.334, 0], ["Sc", "2a", 0, 0, 0], ["In", "2d", 0, 0.5, 0.5], ["In", "4h", 0, 0.1706, 0.5], ["Te", "4i", 0.2483, 0, 0.7786], ["Te", "8j", 0.233, 0.1609, 0.2167]], "relaxed_in": "r²SCAN+rVV10", "starting_structure": "a calculated one from the Alexandria database"}, "values": {"net_doping_per_cm3": [1e+18, 1e+19, 1e+20, 1e+21], "seebeck_coefficient_microvolt_per_K": {"300 K": [-11, -97, -186, -51], "600 K": [7, -23, -178, -93], "900 K": [17, 3, -118, -123]}, "seebeck_coefficient_with_scattering_by_density_of_states_microvolt_per_K": {"300 K": [75, 92, 105, -41], "600 K": [70, 77, 113, -19], "900 K": [65, 69, 96, 46]}, "seebeck_coefficient_by_axis_microvolt_per_K": {"best conducting": {"300 K": [-84, -179, -184, -47], "600 K": [77, -97, -210, -89], "900 K": [110, -49, -177, -121]}, "second": {"300 K": [88, -131, -208, -60], "600 K": [-30, 107, -216, -104], "900 K": [-40, 102, -172, -134]}, "third": {"300 K": [-35, 85, -91, 11], "600 K": [-31, -69, 69, 0], "900 K": [-26, -45, 121, 7]}}, "conductivity_over_relaxation_time_1e18_per_ohm_m_s": {"300 K": [1.4, 1.5, 5.0, 36], "600 K": [3.7, 3.6, 5.4, 33], "900 K": [6.3, 6.2, 6.8, 31]}, "conductivity_over_relaxation_time_by_axis_1e18_per_ohm_m_s": {"best conducting": {"300 K": [1.6, 1.9, 8.6, 57], "600 K": [3.9, 3.9, 8.0, 51], "900 K": [6.7, 6.4, 8.9, 47]}, "second": {"300 K": [1.4, 1.4, 5.3, 49], "600 K": [3.7, 3.4, 6.1, 45], "900 K": [6.4, 6.2, 7.6, 42]}, "third": {"300 K": [1.3, 1.1, 1.1, 3.5], "600 K": [3.4, 3.4, 2.0, 2.7], "900 K": [5.9, 5.9, 3.9, 2.5]}}, "undoped_seebeck_coefficient_microvolt_per_K": {"300 K": -1, "600 K": 10, "900 K": 19}, "undoped_seebeck_coefficient_with_scattering_by_density_of_states_microvolt_per_K": {"300 K": 73, "600 K": 69, "900 K": 65}, "undoped_seebeck_coefficient_by_axis_microvolt_per_K": {"best conducting": {"300 K": -33, "600 K": 92, "900 K": 110}, "second": {"300 K": 50, "600 K": -41, "900 K": -39}, "third": {"300 K": -23, "600 K": -27, "900 K": -24}}, "undoped_conductivity_over_relaxation_time_1e18_per_ohm_m_s": {"300 K": 1.4, "600 K": 3.7, "900 K": 6.4}, "undoped_conductivity_over_relaxation_time_by_axis_1e18_per_ohm_m_s": {"best conducting": {"300 K": 1.5, "600 K": 3.9, "900 K": 6.8}, "second": {"300 K": 1.5, "600 K": 3.7, "900 K": 6.4}, "third": {"300 K": 1.3, "600 K": 3.4, "900 K": 5.9}}, "undoped_carriers_of_each_sign_per_cm3": {"300 K": 6.1e+18, "600 K": 1.8e+19, "900 K": 3.4e+19}, "fermi_level_above_the_conduction_band_bottom_eV": {"300 K": [-0.06, -0.04, 0.02, 0.15], "600 K": [-0.13, -0.11, -0.03, 0.14], "900 K": [-0.2, -0.18, -0.1, 0.12]}, "conductivity_mass_in_electron_masses": {"300 K": [0.57, 0.57, 0.59, 0.78], "600 K": [0.68, 0.68, 0.7, 0.86], "900 K": [0.79, 0.79, 0.8, 0.93]}, "seebeck_mass_in_electron_masses": {"300 K": [2.1, 2.1, 2.1, 1.7], "600 K": [2.0, 2.0, 1.9, 1.7], "900 K": [1.8, 1.8, 1.8, 1.6]}, "highest_power_factor_over_relaxation_time_1e10_W_per_m_K2_s": {"300 K": 21, "600 K": 37, "900 K": 48}, "doping_at_that_power_factor_per_cm3": {"300 K": 3e+20, "600 K": 4e+20, "900 K": 7e+20}, "seebeck_coefficient_at_that_power_factor_microvolt_per_K": {"300 K": -135, "600 K": -148, "900 K": -142}, "overlap_of_these_bands_eV": 0.01}, "ground_state": {"method": "r²SCAN+rVV10", "program": "dft", "energy_above_hull_meV_per_atom": 24, "magnetic_order": "none"}, "notes_on_the_results": {"notes": ["The bands are r²SCAN's, corrected by a fit to HSE06's own levels at 48 k-points. Near the edges the fit misses a point that is left out of it by about 6 meV, on average.", "The bands have an overlap of 0.01 eV, against an overlap of 0.22 eV in r²SCAN with spin–orbit coupling. A narrow gap or an overlap can change much with the method, and these results with it. HSE06 was made self-consistent on a thin k-mesh, which can widen a narrow gap by about 0.05 eV.", "Within 0.3 eV of their bottom, the conduction bands have minima at the zone-boundary point k = (0.5, 0.5, −0.5) (2 valleys), at the zone-boundary point k = (0, 1, 0) (one valley, 0.04 eV higher) and at a point near k = (0.32, 0.98, −0.35) (2 valleys, 0.23 eV higher). Here k is in the reciprocal axes of the conventional cell. Valleys with a barrier of under 15 meV between them count as one.", "If the real crystal has a gap, even HSE06 may leave it too narrow or closed, since the structure was relaxed without one, which can move the bonds that set it.", "The undoped crystal's own electrons and holes change the coefficient by 10 μV/K or more up to 10²⁰ per cm³ at 300 K, up to 10²⁰ at 600 K and up to 10²⁰ at 900 K, and the second set's often at heavier doping and lower temperature too. Those values, of which some even have their sign reversed, hang on the overlap, and on giving electrons and holes the same relaxation time.", "The undoped values hang on the overlap, and the coefficient above all on the assumption that electrons and holes have the same relaxation time. At 300 K the two sets disagree even in its sign, so the bands alone don't settle it.", "The remaining notes are on the crystal's structure and ground state.", "The ground state's bands, in r²SCAN+rVV10, touch or overlap only slightly, and that functional can close a real gap."]}, "run_times": {"this_property": ["r²SCAN single point, 2 runs (12 atoms): 11 s (3×3×3 k-mesh) and 22 s (100 k-points) on 4 vCPUs (Intel Xeon).", "r²SCAN single point (12 atoms, 240 k-points): 19 s on 16 vCPUs (Intel Xeon).", "r²SCAN single point with band energies, 2 runs (12 atoms, 135 k-points): 15 s (bands at 50 k-points) and 23 s (bands at 198 k-points) on 16 vCPUs (Intel Xeon).", "r²SCAN+SOC single point with band energies, 14 runs (12 atoms, 180 k-points): from 46 s (bands at 20 k-points) to 2.9 min (bands at 57 k-points) on 16 vCPUs (Intel Xeon), summing to 27 min.", "Gaussian-process model of a hybrid's correction to the bands, 4 runs: 2 to 4 s each on 4 vCPUs (Intel Xeon), summing to 11 s.", "HSE06+SOC single point with band energies, 4 runs (12 atoms, 12 k-points, light settings): from 1.8 min (bands at 9 k-points) to 3.2 min (bands at 12 k-points) on 32 vCPUs (Intel Xeon), summing to 10 min.", "BoltzTraP2, band interpolation and Boltzmann transport (12 atoms, 8 bands, 474 irreducible k-points): 12 s on 4 vCPUs (Intel Xeon).", "BoltzTraP2, band interpolation and search for valleys (12 atoms, 8 bands, 474 irreducible k-points): 11 s on 4 vCPUs (Intel Xeon).", "Together these used 13 vCPU-hours."]}}